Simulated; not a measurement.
{"formula": "CaIrGe2", "space_group": "Cmcm", "property": "orbital make-up of the electronic states", "method": {"name": "r²SCAN, with Löwdin's projections of the states", "program": "our DFT code", "known_error": "In our tests on 61 crystals, our DFT code and VASP agreed within 0.05 eV on a centre and 1 point on a share nine times in ten, but another choice of orbitals often changes a share by 10 to 60% of itself, and typically moves a centre by 0.1 eV, or by 0.3 for an early metal's d and 0.7 for a metal's p."}, "notes": ["Our DFT code projects the states on free atoms' orbitals, made orthogonal by Löwdin's method, and our own script averages over energy, so counts and shares are approximate.", "A shell's centre is the mean energy of the middle 80% of its filled states, over all its element's atoms, and its marks are the means around their 10% and 90% points. Its count includes its share of the bonds, so a formally empty shell has one too.", "Energies are from the Fermi level, and states are counted down to −12 eV, or −17 for Ge 4s and Ge 4p. A shell may have gaps between its marks, so its centre is a mean and needn't be a level. Weight in a distant band can pull a mark far out, and the centre too.", "Densities of states are of both spins, and are converged to about 5%, except beside narrow peaks and in dips. Those at the Fermi level are averaged over about 0.1 eV, so beside a steep edge they take in its tail.", "The rest of the states lies in shells that aren't named, such as most elements' outer s, or in no orbital, as between the atoms. Most metals' empty p shells aren't projected on, so their neighbours' counts and shares take in part of that weight.", "The empty d shell of Ca is projected on for the shares, and not for the counts.", "The d shell of Ca is wide enough to take in part of the neighbours' states, so its weight at the Fermi level can be too high.", "These states are calculated without spin–orbit coupling, which would split Ir 5d."], "caution": "The crystal's structure or ground state is in some doubt; see the notes after the results.", "values": {"filled_shells": {"Ir 5d": {"electrons_per_atom": 8.2, "centre_eV": -3.1, "lower_mark_eV": -5.6, "upper_mark_eV": -1.2}, "Ge 4s": {"electrons_per_atom": 1.5, "centre_eV": -8.82, "lower_mark_eV": -11.2, "upper_mark_eV": -3.1}, "Ge 4p": {"electrons_per_atom": 3.0, "centre_eV": -3.46, "lower_mark_eV": -7.2, "upper_mark_eV": -0.7}}, "states_at_the_fermi_level_per_eV_per_atom": 0.4, "mean_states_per_eV_per_atom_in_ranges_from_the_fermi_level": {"−1.5 to 0 eV": 0.47, "−0.3 to 0 eV": 0.41, "0 to 0.3 eV": 0.39, "0 to 1.5 eV": 0.31}, "shares_at_the_fermi_level_percent": {"Ge 4p": 39, "Ir 5d": 29, "Ca 3d": 16, "Ge 4s": 9, "the rest": 7}, "states_at_the_fermi_level_per_eV_per_atom_of_its_element": {"Ca 3d": 0.26, "Ir 5d": 0.47, "Ge 4s": 0.07, "Ge 4p": 0.31}}, "structure": {"cell": {"a": 4.074, "b": 10.708, "c": 6.98}, "sites": [["Ca", "4c", 0, 0.0665, 0.25], ["Ir", "4c", 0, 0.7896, 0.25], ["Ge", "8f", 0, 0.3472, 0.0483]], "relaxed_in": "r²SCAN", "starting_structure": "a guess, made by putting other elements into another crystal's structure, and relaxing or resizing it with learned potentials"}, "ground_state": {"method": "r²SCAN", "program": "our DFT code", "energy_above_hull_meV_per_atom": 53, "magnetic_order": "none"}, "notes_on_the_results": {"notes": ["Within 1.5 eV of the Fermi level the density of states, per eV and atom and averaged over about 0.1 eV, is highest (0.71) at the lower end of that range. Within 1.5 eV of the Fermi level it is lowest (0.26) at the upper end of that range.", "The remaining notes are on the crystal's structure and ground state.", "Another structure of this formula, one from OQMD in space group Immm, lies 29 meV per atom below the crystal."]}, "run_times": {"this_property": ["Our DFT code, r²SCAN single point with density of states, 2 runs (8 atoms, 405 k-points, 2,890-point k-mesh for the density of states): 27 s each on 16 vCPUs (AMD EPYC).", "Of these, the runs added for the analysis of the shells (methods run: r²SCAN) used 7.2 vCPU-minutes.", "Of these, the runs added for the analysis of the Fermi level (methods run: r²SCAN) used 7.2 vCPU-minutes.", "A calculation may also rest on runs that weren't added for it."]}}